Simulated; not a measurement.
{"formula": "Mn2AuC", "space_group": "P6_3/mmc", "property": "electric field gradients and quadrupole couplings", "method": {"name": "r²SCAN", "program": "dft", "known_error": "These runs use the DFT code's usual PAW data, as the ground state did."}, "notes": ["The gradients are for atoms at rest. Vzz is the tensor's principal value of largest size. A coupling is the size of eQVzz/h, for the isotope's tabulated quadrupole moment Q (Stone, IAEA, INDC(NDS)-0833, 2021).", "Spin–orbit coupling is left out, which can move the gradients at and beside Au. In our tests it moved some heavy elements' by next to nothing, and Bi's in Bi₂Se₃ by over half.", "The gradients are those of the magnetic state, whose order, uneven filling of the orbitals or slight distortion can give a site a gradient or an asymmetry that the structure's symmetry forbids. Where it makes a site's atoms differ, the largest is given. An NQR line leaves out the hyperfine field of that order, which would split it.", "The remaining notes are on the crystal's structure and ground state.", "r²SCAN can give a metal moments that are too large, or that the real one lacks, and can choose the wrong order."], "caution": "Some of these results are doubtful; see the notes after them.", "values": {"sites": {"Mn": {"Vzz_1e21_V_per_m2": 0.2, "asymmetry": 0.0, "isotope": "55Mn", "quadrupole_coupling_size_MHz": 1.63, "highest_NQR_line_MHz": 0.488}, "Au": {"Vzz_1e21_V_per_m2": -16.2, "asymmetry": 0.0, "Vzz_axis": "along c", "isotope": "197Au", "quadrupole_coupling_size_MHz": 214, "highest_NQR_line_MHz": 107}, "C": {"Vzz_1e21_V_per_m2": 0.28, "asymmetry": 0.0}}}, "structure": {"cell": {"a": 2.945, "c": 13.057}, "sites": [["Mn", "4f", "1/3", "2/3", 0.5813], ["Au", "2c", "1/3", "2/3", 0.25], ["C", "2a", 0, 0, 0]], "relaxed_in": "r²SCAN", "starting_structure": "a calculated one from the Open Quantum Materials Database"}, "ground_state": {"method": "r²SCAN", "program": "dft", "energy_above_hull_meV_per_atom": 153, "magnetic_order": "antiferromagnetic"}, "notes_on_the_results": {"notes": ["By Löwdin's projections in the DFT code, Au's d orbitals hold 9.69 electrons, and dxy + dx²−y² − (dxz + dyz)/2 − dz² is +0.04, with z along the axis of Vzz. These counts move charge from anions to cations, so they compare only between sites with like neighbours, and to about 0.03 electron. A positive imbalance makes Vzz more positive, but uneven p orbitals, which aren't counted, often outweigh it.", "The gradient at Au is less sure than the known error says. Those of linear gold(I) were 11 to 38% too small, and those of square-planar gold(III) up to 1.9 mm/s off, most of all where the measured one is near zero.", "At Mn and C, a coarser mesh of k-points may change the gradient by up to a quarter, or by 0.04 × 10²¹ V/m² where it is small."]}, "run_times": {"this_property": ["r²SCAN single point with electric field gradients (8 atoms, 5,488 k-points, spin-polarised): 7.4 min on 4 vCPUs (Intel Xeon).", "r²SCAN single point with electric field gradients on a coarser k-mesh as a check (8 atoms, 2,420 k-points, spin-polarised): 3.2 min on 4 vCPUs (Intel Xeon).", "r²SCAN single point (8 atoms, 1,156 k-points, spin-polarised): 14 s on 16 vCPUs (AMD EPYC).", "Together these used 46 vCPU-minutes."]}}